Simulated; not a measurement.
{"formula": "Ta3N5", "space_group": "Cmcm", "property": "the band gap in LAK, TASK, mTASK or HLE17, semilocal stand-ins for a hybrid", "method": {"name": "a meta-GGA made for gaps, starting from the crystal as relaxed in r²SCAN", "program": "VASP 6.6.1", "settings": {"functional": "HLE17"}, "run_in": "HLE17", "in_general": "Each meta-GGA is self-consistent on the ground state's structure and magnetic order, without spin–orbit coupling. In our tests against measured gaps, mean errors for s–p semiconductors and wide-gap insulators were: TASK +0.1 and −0.5 eV, mTASK +0.4 and +0.5, LAK −0.2 and −2.4, HLE17 −0.3 and −1.7, and r²SCAN −0.6 and −2.5. All were low for oxides with empty d shells, and TASK averaged −0.7 in oxides and fluorides. VASP gives the levels, and our own scripts find the band edges. Any check in GPAW calls Libxc through a wrapper of our own for LAK and HLE17, and makes some of its PAW files afresh.", "caveats": ["HLE17's authors scaled its exchange and correlation empirically, partly to match semiconductors' measured band gaps, and this crystal may have been among those used."]}, "structure": {"cell": {"a": 3.873, "b": 10.261, "c": 10.296}, "sites": [["Ta", "4c", 0, 0.1968, 0.25], ["Ta", "8f", 0, 0.1333, 0.56], ["N", "4c", 0, 0.763, 0.25], ["N", "8f", 0, 0.047, 0.1188], ["N", "8f", 0, 0.3079, 0.0741]], "relaxed_in": "r²SCAN", "starting_structure": "a measured one from the Crystallography Open Database"}, "values": {"band_gap_in_HLE17_in_eV": 1.34, "excess_of_the_least_direct_gap_over_the_band_gap_in_HLE17_in_eV": 0.19}, "notes_on_the_results": {"notes": ["Band gap in HLE17, by VASP, on the structure that r²SCAN gave: 1.34 eV, indirect, from a point near k = (0.29, 0, 0) to the zone-boundary point k = (0, 1, 0). The least direct gap is 1.52 eV, at a point near k = (0, 0.5, 0). Here k is in the reciprocal axes of the conventional cell.", "Band gap in r²SCAN itself, by our DFT code in the ground state: 1.60 eV, indirect, from a point near k = (0.29, 0, 0) to the zone-boundary point k = (0, 1, 0)."]}, "run_times": {"this_calculation": ["VASP, HLE17 ground state and band-edge search (16 atoms, 48 k-points): 4.8 min on 16 vCPUs (AMD EPYC)."]}}